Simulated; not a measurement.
{"formula": "MgZrPd2Sb2", "space_group": "I-42d", "property": "dielectric response", "method": {"name": "r²SCAN perturbation theory, at 0 K", "program": "dft"}, "notes": ["In our tests on crystals that have gaps under 1.5 eV and no Pb or Bi, the electronic permittivity was up to 40% off.", "The indices and the reflectance, at normal incidence, hold well below the gap and above the vibrations, and the polarisability is by Clausius and Mossotti's relation. A single permittivity is a mean over directions, and the single index and the reflectance follow from the mean electronic permittivity. The principal indices are listed lowest first, and the birefringence is their spread.", "Tensors have x along a and y in the plane of a and b, and a Born tensor is that of the atom at its site's listed position, with a row for each direction of the field.", "The listed frequencies are harmonic, at Γ and transverse, with each degenerate set given once. Stability away from Γ wasn't calculated.", "The static permittivity is for a cell that keeps its shape, so it leaves out any part from a piezoelectric strain.", "The values leave out spin–orbit coupling."], "caution": "Some of these results are doubtful; see the notes after them.", "structure": {"cell": {"a": 6.329, "c": 12.722}, "sites": [["Mg", "4a", 0, 0, 0], ["Zr", "4b", 0, 0, 0.5], ["Pd", "8d", 0.2576, 0.25, 0.125], ["Sb", "8c", 0, 0, 0.2469]], "relaxed_in": "r²SCAN", "starting_structure": "a calculated one from the Open Quantum Materials Database"}, "values": {"static_permittivity": 23.2, "electronic_permittivity": 19.0, "ionic_permittivity": 4.21, "refractive_index": 4.36, "principal_refractive_indices": [4.362, 4.362, 4.363], "birefringence": 0.001, "reflectance_below_the_gap": 0.393, "electronic_polarisability_Å3_per_formula_unit": 26.1, "static_permittivity_tensor": [[23.3, 0, 0], [0, 23.3, 0], [0, 0, 23.1]], "electronic_permittivity_tensor": [[19.0, 0, 0], [0, 19.0, 0], [0, 0, 19.0]], "born_charges_e": [{"site": "Mg", "mean": 2.46, "tensor": [[2.47, 0.07, 0], [-0.07, 2.47, 0], [0, 0, 2.46]]}, {"site": "Zr", "mean": 2.19, "tensor": [[2.31, -0.17, 0], [0.17, 2.31, 0], [0, 0, 1.94]]}, {"site": "Pd", "mean": -2.51, "tensor": [[-2.65, 0, 0], [0, -2.48, 0.17], [0, 0.74, -2.4]]}, {"site": "Sb", "mean": 0.19, "tensor": [[0.14, -0.22, 0], [-0.14, 0.22, 0], [0, 0, 0.21]]}], "infrared_active_frequencies_cm-1": [99, 105, 117, 132, 136, 138, 165, 171, 193, 198, 211, 212, 218, 221], "permittivity_that_each_adds": [0.0, 0.01, 0.08, 0.13, 0.01, 0.01, 0.09, 0.27, 0.41, 1.86, 0.74, 0.02, 0.55, 0.05], "other_optical_frequencies_cm-1": [109, 110, 123, 137, 151, 175, 177, 194, 222], "highest_polar_longitudinal_frequency_cm-1": 228}, "ground_state": {"method": "r²SCAN", "program": "dft", "energy_above_hull_meV_per_atom": 0, "magnetic_order": "none"}, "notes_on_the_results": {"notes": ["The k-mesh may be coarse for the vibrations. It wasn't refined further, since a small error in their forces would change the static permittivity by under 4%.", "The least direct gap is only 0.39 eV in r²SCAN, whose gaps are usually too narrow, so the electronic permittivity and the figures that grow with it may be too large. In our tests r²SCAN's ε∞ was 7% above measurement in GaAs, but 29% in Cu₂O, whose band edge has d states.", "Of the 4.21 that the ions add to the mean permittivity, 1.86 comes from the vibration at 198 cm⁻¹ (kinetic energy 51% Zr, 22% Pd and 18% Mg), 0.74 from that at 211 cm⁻¹ (92% Mg) and 0.55 from that at 218 cm⁻¹ (63% Mg, 18% Sb and 12% Pd). The lowest vibration that adds 0.1 or more is at 132 cm⁻¹ (86% Pd), and adds 0.13. The polar vibrations' mean frequency, weighted by what each adds and taken over inverse squares, is 195 cm⁻¹.", "The lowest optical vibration's kinetic energy is 53% Sb and 46% Pd, and the highest one's 75% Mg and 17% Sb.", "The remaining notes are on the crystal's structure and ground state.", "Without spin–orbit coupling, a narrow gap in r²SCAN of a compound of Sb, Te, Hg or Tl can be too wide as well as too narrow."], "on_the_method": {"known_error": "In our tests against measurements, in r²SCAN, electronic permittivities over 5, in transition metals' compounds, were typically 16% too high (12 crystals), and static ones from 20 to 40 were 16% off (20, mostly measured at room temperature)."}}, "run_times": {"this_property": ["r²SCAN DFPT Γ-point phonons, permittivity and Born charges with their ground state (12 atoms, 147 k-points, 8×8×8 k-mesh for the density and further k-points of its own for the field's response): 2.0 min on 16 vCPUs (AMD EPYC)."]}}